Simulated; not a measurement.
{"formula": "SrCa2SnSe4", "space_group": "P2/m", "property": "electronic permittivity and Born charges", "method": {"name": "HSE06 perturbation theory, with the ions held, on the structure from r²SCAN+rVV10", "program": "dft", "known_error": "In our tests of HSE06 on 19 crystals without moments, the electronic permittivity was typically 2% from the measured one, and at worst 35% too low."}, "notes": ["The indices and the reflectance, at normal incidence, hold well below the gap and above the vibrations, and the polarisability is by Clausius and Mossotti's relation. A single permittivity is a mean over directions, and the single index and the reflectance follow from the mean electronic permittivity. The principal indices are listed lowest first, and the birefringence is their spread.", "Tensors have x along a and y in the plane of a and b, and a Born tensor is that of the atom at its site's listed position, with a row for each direction of the field. An element's sites are numbered in the structure's order.", "The structure's stability wasn't tested in HSE06.", "The values leave out spin–orbit coupling.", "The remaining notes are on the crystal's structure and ground state.", "The gap in r²SCAN+rVV10 is typically 20 to 30% too narrow, by our tests."], "caution": "Some of these results are doubtful; see the notes after them.", "structure": {"cell": {"a": 7.366, "b": 4.256, "c": 7.42, "beta": 109.37}, "sites": [["Sr", "1a", 0, 0, 0], ["Ca", "1f", 0, 0.5, 0.5], ["Ca", "1g", 0.5, 0, 0.5], ["Sn", "1e", 0.5, 0.5, 0], ["Se", "2m", 0.2496, 0, 0.7401], ["Se", "2n", 0.2567, 0.5, 0.2617]], "relaxed_in": "r²SCAN+rVV10", "starting_structure": "a calculated one from the Alexandria database"}, "values": {"electronic_permittivity": 6.44, "refractive_index": 2.54, "principal_refractive_indices": [2.493, 2.543, 2.574], "birefringence": 0.081, "reflectance_below_the_gap": 0.189, "electronic_polarisability_Å3_per_formula_unit": 33.8, "electronic_permittivity_tensor": [[6.24, 0, -0.07], [0, 6.62, 0], [-0.07, 0, 6.45]], "born_charges_e": [{"site": "Sr", "mean": 2.26, "tensor": [[2.71, 0, 0.25], [0, 2.23, 0], [0.18, 0, 1.85]]}, {"site": "Ca1", "mean": 2.8, "tensor": [[3.0, 0, 0.11], [0, 2.47, 0], [0.12, 0, 2.92]]}, {"site": "Ca2", "mean": 2.2, "tensor": [[1.69, 0, -0.18], [0, 2.26, 0], [-0.12, 0, 2.65]]}, {"site": "Sn", "mean": 3.72, "tensor": [[3.31, 0, -0.31], [0, 4.32, 0], [-0.31, 0, 3.52]]}, {"site": "Se1", "mean": -2.9, "tensor": [[-2.45, 0, -0.43], [0, -3.43, 0], [-0.46, 0, -2.83]]}, {"site": "Se2", "mean": -2.59, "tensor": [[-2.91, 0, 0.5], [0, -2.21, 0], [0.53, 0, -2.64]]}]}, "ground_state": {"method": "r²SCAN+rVV10", "program": "dft", "energy_above_hull_meV_per_atom": 42, "magnetic_order": "none"}, "notes_on_the_results": {"notes": ["Those differ slightly, which adds to the error of any difference between the runs, and can by itself fail a check.", "The field's k-mesh was a little too coarse. So HSE06's response is corrected by two thirds of the change that r²SCAN shows from that mesh to a converged one, since HSE06's electronic permittivity changed by about that share in our tests. Uncorrected, the mean electronic permittivity is 6.25."]}, "run_times": {"this_property": ["HSE06 single point (8 atoms, 16 k-points): 11 s on 16 vCPUs (AMD EPYC).", "HSE06 DFPT permittivity and Born charges with their ground state (8 atoms, 16 k-points): 4.3 min on 16 vCPUs (AMD EPYC).", "r²SCAN DFPT permittivity and Born charges with their ground state (8 atoms, 16 k-points): 2.1 min on 4 vCPUs (Intel Xeon).", "r²SCAN DFPT permittivity and Born charges with their ground state (8 atoms, 80 k-points, further k-points of its own for the field's response): 57 s on 16 vCPUs (AMD EPYC).", "Together these used 95 vCPU-minutes."]}}